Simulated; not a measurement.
{"formula": "PdSe", "space_group": "P4_2/m", "property": "Bader charges", "method": {"name": "r²SCAN, with Bader's analysis of the density", "program": "our DFT code", "known_error": "In our tests on over 100 crystals, our DFT code's and VASP's mean charges of an element differed by 0.01 e in the median, and by about 0.3 e at most, in perchlorates, where our DFT code's match a calculation with all the electrons."}, "notes": ["A Bader charge is not an oxidation state: in a salt it's usually smaller, and in an alloy it also counts how the atoms share the space.", "Our own script averages the atoms' charges, and gives any maximum of the density on a bond between two like atoms of a non-metal or metalloid to those atoms.", "Electrons between the atoms, as in an electride, count as an atom's unless the density has a maximum there."], "caution": "The crystal's structure or ground state is in some doubt; see the notes after the results.", "values": {"mean_charges_e": {"Pd": 0.21, "Se": -0.21}, "mean_basin_volumes_Å3": {"Pd": 19.1, "Se": 21.0}}, "structure": {"cell": {"a": 6.789, "c": 6.96}, "sites": [["Pd", "2c", 0, 0.5, 0], ["Pd", "2e", 0, 0, 0.25], ["Pd", "4j", 0.4684, 0.26, 0], ["Se", "8k", 0.1934, 0.3077, 0.229]], "relaxed_in": "r²SCAN", "starting_structure": "a calculated one from the Materials Project"}, "ground_state": {"method": "r²SCAN", "program": "our DFT code", "energy_above_hull_meV_per_atom": 0, "magnetic_order": "none"}, "notes_on_the_results": {"notes": ["The remaining notes are on the crystal's structure and ground state.", "The ground state's bands, in r²SCAN, touch or overlap only slightly, and that functional can close a real gap."]}, "run_times": {"this_property": ["Our DFT code, r²SCAN single point with Bader charges (16 atoms, 250 k-points): 17 s on 16 vCPUs (AMD EPYC)."]}}